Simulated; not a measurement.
{"title": "Co-reactant's ligand exchange, on α-cristobalite SiO₂(101) with 4.9 single silanols per nm²: first ZrCp(NMe₂)₃ binds at O–H and loses NMe₂ as HNMe₂; and in this step H₂O₂ replaces the grafted group's NMe₂ with OOH, releasing HNMe₂", "sort": "co-reactant's ligand exchange", "process": "Steps of this sort occur in a co-reactant's half-cycle of atomic layer deposition. These molecules and this surface are one of many combinations that were calculated for comparison, and need not be a working process.", "equation": "O–Zr(C₅H₅)(NMe₂)₂* + H₂O₂ → O–Zr(C₅H₅)(NMe₂)(OOH)* + HNMe₂", "notation": "A star marks what is bound to the surface. The atoms before a grafted atom count the surface's hydrogens that its ligands have taken, and it may be bonded to more. Cp is cyclopentadienyl and NMe₂ is dimethylamido.", "surface": "α-cristobalite SiO₂(101) with 4.9 single silanols per nm², carrying the product of O–H* + ZrCp(NMe₂)₃ → O–Zr(C₅H₅)(NMe₂)₂* + HNMe₂. Its Zr atom is bonded to one O of the face's own", "molecules": ["ZrCp(NMe₂)₃, (cyclopentadienyl)tris(dimethylamido)zirconium", "H₂O₂, hydrogen peroxide", "HNMe₂, dimethylamine"], "series": [{"series": "on α-cristobalite SiO₂(101) with 4.9 single silanols per nm²: first M(C₅H₅)(NMe₂)₃ binds at O–H and loses NMe₂ as HNMe₂; and in this step H₂O₂ replaces the grafted group's NMe₂ with OOH, releasing HNMe₂", "what_changes": "the central atom M", "here": "Zr"}, {"series": "on α-cristobalite SiO₂(101) with 4.9 single silanols per nm²: first a precursor of Zr binds at O–H and loses NMe₂ as HNMe₂; and in this step H₂O₂ replaces the grafted group's NMe₂ with OOH, releasing HNMe₂", "what_changes": "the rest of the precursor", "here": "ZrCp(NMe₂)₃"}, {"series": "on α-cristobalite SiO₂(101) with 4.9 single silanols per nm²: first ZrCp(NMe₂)₃ binds at O–H and loses NMe₂ as HNMe₂; and in this step HY replaces the grafted group's NMe₂ with Y, releasing HNMe₂", "what_changes": "the molecule HY", "here": "H₂O₂"}], "method": {"slab": "The slab was cut from the bulk crystal, with two sheets of tetrahedra. Its lowest layers are held at the bulk's places, and their cut bonds are capped with H. Its top was annealed with the learned potential PET-MAD-S 1.6, and r²SCAN+rVV10 then chose among several forms. The cell has r²SCAN+rVV10's own lattice constants. For this record DFT relaxed all but the 40 held atoms of the slab's 140 (ZrSi₃₂C₉H₃₂N₂O₆₄), in a periodic cell of 12.86 by 12.86 Å at 99° (1.63 nm²) that is 27.5 Å high. Any DFT that went into making the slab beforehand, as for its lattice constants, was done in our DFT code, another plane-wave PAW code.", "dft": "Plane-wave PAW DFT in VASP 6.6.1, with a cutoff of 500 eV, the Γ point alone, Gaussian smearing of 0.01 eV and a dipole correction. Each gas is one molecule in a box, at the same cutoff. The PAW datasets are VASP's C_GW_new, H_GW, N_GW_new, O_GW_new, Si and Zr_sv_GW, whose projectors are applied in real space on slabs. Structures were converged on r²SCAN+rVV10's own forces, to 0.03 eV/Å unless a doubt says otherwise, by our optimiser, in which a learned potential only chooses the next point. Each energy is then a single point from a fresh start, with its total moment held at a whole number. Where a closed shell on a slab had orbitals that polarise easily, or a narrow gap, a start with opposed moments was tried too, and a triplet if that won, if the gap was narrow or, in r²SCAN+rVV10, if one atom had filled and empty levels close together. A molecule with a small gap was tried at other total moments. Other methods began from r²SCAN+rVV10's moments, and on a slab kept an open shell's total. The lowest state is given, and that search can miss a lower one. The values in HSE06-D3(BJ), rev-vdW-DF2 and RPBE are such single points on r²SCAN+rVV10's structures, and not those methods' own minima or saddles. RPBE has no dispersion term, so can put a state that dispersion binds, as it does a large adsorbed molecule, far too high. Short launches in RPBE start each run, seed its spins, and print the charges of r²SCAN+rVV10's orbitals, which they then hold still. Their energies and forces, of which VASP can warn, aren't used.", "search": "Paths were searched with the potential PET-MAD (PET-MAD-S 1.6, learned from r²SCAN without spin), with D3(BJ) added. From 6 choices of reacting atoms it relaxed 224 poses with the bonds half made, tried to climb from 32 of them to saddles, and drove the bonds from 20 other starts, and found 31 paths, repeats included. The choices were of these sorts: at the grafted Zr, with the molecule's hydrogen going straight to the NMe₂; at the grafted Zr, with the molecule's proton passed on by an OH bonded to one Si. A second learned potential made 156 further searches for saddles and relaxed 200 poses of the adsorbed gas. 5 of the lowest paths were then tried in DFT. The record gives one that runs downhill from the gas if there is one, and otherwise the lowest, preferring those without side reactions. Each saddle has a negative curvature in DFT, and was followed down on both sides. A lower path, or another reaction altogether, may exist. Any barrier between the gas and the path's start wasn't searched for in DFT.", "clusters": "A value “on a cluster” is the slab's in HSE06-D3(BJ), plus the named method's less HSE06-D3(BJ)'s on C8H22N2O4SiZr, which is cut from each structure around the reacting atoms, with H on its 5 cut bonds. A gas is its own cluster. Those runs are PySCF's, all-electron and scalar-relativistic (X2C), with density fitting and no counterpoise correction. The functionals are in x2c-TZVPPall with added diffuse functions, and the VV10 and rVV10 terms are evaluated on densities that were converged without them. Whatever the cluster leaves out, such as most of a molecule's binding by dispersion, stays the hybrid's. As a test of the cut, the change from r²SCAN+rVV10 to HSE06-D3(BJ) in the reaction energy differs by 0.01 eV between cluster and slab, or 2% of that value. In six other cases, ωB97M-V's values on a cluster lay a mean 0.07 eV (6%) from its values on the whole slab in our DFT code, mostly binding more, and 0.19 eV (25%) for one adsorption.", "zero_point_terms": "They are harmonic, from the vibrations of 17 atoms at and around the reacting bonds, with all the others held. Each is for r²SCAN+rVV10's own states, and needn't suit a method whose value is between others. DFT's are from central differences of 0.03 Å, which soften the turning of an X–H, so that a free H₂'s or HF's reads up to about 200i cm⁻¹. "}, "known_errors": ["This sort of step missed our check against measurements. Against 4 measured apparent activation energies, of silanes with silica's OH and of water with Al–CH₃, with zero-point terms added, r²SCAN+rVV10 was off by 0.27 eV on average (31% of their mean size), and too low in 2. On the same structures the error was 0.26 eV (30%) in HSE06-D3(BJ), 0.28 eV (33%) in rev-vdW-DF2, 0.48 eV (56%) in RPBE. Of 5 differences over 0.3 eV between those cases, r²SCAN+rVV10 had the right sign in 3, and was off by 0.45 eV (55%) on average. One reference was measured in supercritical CO₂, and one is our slope through two measured rates. No barrier of a metal precursor, or on a nitride, was checked. As a rough test of energies, one molecule's ligand exchanges in r²SCAN+rVV10 released this share of a whole cycle's measured heat, which includes the film's condensation: 72% for Al₂O₃. These checks, and any counts of repeated searches, are from calculations in our DFT code, another code. On our DFT code's structures for 81 cases, VASP's barriers and energies differed from that code's by a mean 0.016 eV in r²SCAN+rVV10 (1.4% of their mean size), by 0.009 eV or less in HSE06-D3(BJ) and RPBE (under 1%), and by 0.031 eV in rev-vdW-DF2 (3%). In the 38 quickest of 64 cases that were repeated whole, r²SCAN+rVV10's values differed by a median 0.013 eV (1%). But three of those searches ended with another path or site, and had values up to fourfold, or 1.5 eV, apart.", "In 97 random steps of this kind, searched with one potential, a second search with twice the tries found a path more than 0.1 eV lower, or one with no barrier, in 16, where barriers averaged 0.9 eV. Three slower ones hadn't ended, and neither search can find a mechanism that wasn't among its routes.", "In our DFT code, a finer k-mesh moved barriers and reaction energies by under 0.01 eV on average (under 1%), and by 0.17 eV at most.", "Energies are electronic ones, extrapolated to no smearing, with no zero-point, thermal or entropy terms and no spin–orbit coupling. They hold for this slab and coverage, and the slab's size wasn't varied for this case."], "doubts": ["Some of these results are doubtful; see the notes after them."], "reacting_bonds": {"site_and_mechanism": "at the grafted Zr, with the molecule's proton passed on by an OH bonded to one Si", "bonds_to_form": ["Zr112–O141", "H143–O104", "H108–N133"], "bonds_to_break": ["O141–H143", "O104–H108"], "bonds_free_to_break_or_stay": ["Zr112–N133"]}, "outcome": "One saddle was found on the path. The path's largest rise is from the path's end to the products apart.", "values": [{"quantity": "barrier", "definition": "The energy of the saddle less that of the path's start.", "eV": {"r²SCAN+rVV10": 0.01, "HSE06-D3(BJ)": 0.0, "rev-vdW-DF2": 0.01, "RPBE": 0.0, "ωB97M-V on a cluster": 0.03}, "agreement": "The slab's 3 methods with dispersion span 0.01 eV.", "zero_point_term_to_add_eV": {"r²SCAN+rVV10": -0.05}}, {"quantity": "saddle's energy from the gas", "definition": "The energy of the saddle less that of the reactants apart. It's negative where the saddle lies below the gas's level.", "eV": {"r²SCAN+rVV10": -0.53, "HSE06-D3(BJ)": -0.26, "rev-vdW-DF2": -0.38, "RPBE": 0.55, "ωB97M-V on a cluster": -0.3}, "agreement": "The slab's 3 methods with dispersion agree on the sign, and span 0.27 eV, or 51% of r²SCAN+rVV10's value. RPBE, without dispersion, has the opposite sign to r²SCAN+rVV10.", "zero_point_term_to_add_eV": {"r²SCAN+rVV10": 0.02}}, {"quantity": "reverse barrier", "definition": "The energy of the saddle less that of the path's end.", "eV": {"r²SCAN+rVV10": 0.89, "HSE06-D3(BJ)": 0.92, "rev-vdW-DF2": 0.86, "RPBE": 1.04, "ωB97M-V on a cluster": 1.02}, "agreement": "The slab's 3 methods with dispersion span 0.06 eV, or 7% of r²SCAN+rVV10's value.", "zero_point_term_to_add_eV": {"r²SCAN+rVV10": -0.12}}, {"quantity": "largest rise", "definition": "Each method's own largest rise from one state to a later one, between the reactants and the products, among the states that it calculated. In r²SCAN+rVV10 it's from the path's end to the products apart.", "eV": {"r²SCAN+rVV10": 0.71, "HSE06-D3(BJ)": 0.5, "rev-vdW-DF2": 0.55, "RPBE": 0.55, "ωB97M-V on a cluster": 0.64}, "agreement": "The slab's 3 methods with dispersion span 0.21 eV, or 30% of r²SCAN+rVV10's value.", "zero_point_term_to_add_eV": {"r²SCAN+rVV10": -0.1}}, {"quantity": "adsorption energy", "definition": "The energy of the path's start less that of the reactants apart. It's negative where the gas binds, before it reacts. Only places near the reacting sites were searched.", "eV": {"r²SCAN+rVV10": -0.54, "HSE06-D3(BJ)": -0.26, "rev-vdW-DF2": -0.38, "RPBE": 0.55, "ωB97M-V on a cluster": -0.33}, "agreement": "The slab's 3 methods with dispersion agree on the sign, and span 0.28 eV, or 52% of r²SCAN+rVV10's value. RPBE, without dispersion, has the opposite sign to r²SCAN+rVV10.", "zero_point_term_to_add_eV": {"r²SCAN+rVV10": 0.07}}, {"quantity": "reaction energy", "definition": "The energy of the products apart less that of the reactants apart. It's negative where the step releases energy. The surface after was relaxed from this path's end, and may not be in its lowest form.", "eV": {"r²SCAN+rVV10": -0.71, "HSE06-D3(BJ)": -0.69, "rev-vdW-DF2": -0.69, "RPBE": -0.97, "ωB97M-V on a cluster": -0.67}, "agreement": "The slab's 3 methods with dispersion agree on the sign, and span 0.02 eV, or 3% of r²SCAN+rVV10's value. RPBE, without dispersion, has the same sign as r²SCAN+rVV10.", "zero_point_term_to_add_eV": {"r²SCAN+rVV10": 0.05}}, {"quantity": "reaction energy to the lowest product found", "definition": "The same equation's energy, to the lowest product of a separate search over sites and conformers, which a learned potential proposed and DFT relaxed. No path to that product was calculated. This case's series take this value. Its route or site, before it relaxed: at the grafted Zr, with the molecule's hydrogen going straight to the NMe₂. In it O141 is bonded to O142 and Zr112.", "eV": {"r²SCAN+rVV10": -1.0, "HSE06-D3(BJ)": -0.87, "rev-vdW-DF2": -0.95, "RPBE": -1.13}, "agreement": "The slab's 3 methods with dispersion agree on the sign, and span 0.13 eV, or 13% of r²SCAN+rVV10's value. RPBE, without dispersion, has the same sign as r²SCAN+rVV10."}, {"quantity": "reaction energy before anything leaves", "definition": "The energy of the path's end less that of the reactants apart.", "eV": {"r²SCAN+rVV10": -1.42, "HSE06-D3(BJ)": -1.18, "rev-vdW-DF2": -1.24, "RPBE": -0.49, "ωB97M-V on a cluster": -1.32}, "agreement": "The slab's 3 methods with dispersion agree on the sign, and span 0.24 eV, or 17% of r²SCAN+rVV10's value. RPBE, without dispersion, has the same sign as r²SCAN+rVV10.", "zero_point_term_to_add_eV": {"r²SCAN+rVV10": 0.14}}, {"quantity": "desorption energy of what leaves", "definition": "The energy of the products apart less that of the path's end. It includes the surface's relaxation afterwards, and no barrier to it was searched for.", "eV": {"r²SCAN+rVV10": 0.71, "HSE06-D3(BJ)": 0.5, "rev-vdW-DF2": 0.55, "RPBE": -0.48, "ωB97M-V on a cluster": 0.64}, "agreement": "The slab's 3 methods with dispersion agree on the sign, and span 0.21 eV, or 30% of r²SCAN+rVV10's value. RPBE, without dispersion, has the opposite sign to r²SCAN+rVV10.", "zero_point_term_to_add_eV": {"r²SCAN+rVV10": -0.1}}], "rate_constants": {"about": "log₁₀ of rates in s⁻¹ over one saddle at one site, by harmonic transition-state theory. Each takes its method's energies, and r²SCAN+rVV10's quantum vibrations of the atoms that the zero-point terms cover, with those under 50 cm⁻¹ raised to that. The spread is that of the methods with dispersion. It isn't the whole error, since tunnelling, other paths, anharmonic motion and the other atoms' entropy are left out. None is given where a barrier is too low for the theory, or from a molecule that the method binds by under 3kT. They haven't been checked against measurements, and aren't rates of growth or etching.", "tables": [{"of": "From the gas over the saddle. It's for a free site and an ideal gas at 1 Torr, and holds while adsorbed molecules mostly desorb again. None is given where they would mostly fill the site.", "rates": [{"celsius": 100, "log10_per_second": {"r²SCAN+rVV10": null, "HSE06-D3(BJ)": 4.2, "rev-vdW-DF2": null, "RPBE": -6.7, "ωB97M-V on a cluster": 4.7}}, {"celsius": 200, "log10_per_second": {"r²SCAN+rVV10": null, "HSE06-D3(BJ)": 3.5, "rev-vdW-DF2": 4.7, "RPBE": -5.2, "ωB97M-V on a cluster": 3.8}}, {"celsius": 300, "log10_per_second": {"r²SCAN+rVV10": null, "HSE06-D3(BJ)": 3.0, "rev-vdW-DF2": 4.0, "RPBE": -4.2, "ωB97M-V on a cluster": 3.3}}, {"celsius": 400, "log10_per_second": {"r²SCAN+rVV10": 4.7, "HSE06-D3(BJ)": 2.6, "rev-vdW-DF2": 3.5, "RPBE": -3.4, "ωB97M-V on a cluster": 2.9}, "spread_in_decades": 2.1}]}, {"of": "Backwards from the path's end over the saddle. The molecule can desorb instead, so this doesn't rank gases by how readily they react.", "rates": [{"celsius": 100, "log10_per_second": {"r²SCAN+rVV10": 2.2, "HSE06-D3(BJ)": 1.8, "rev-vdW-DF2": 2.6, "RPBE": null, "ωB97M-V on a cluster": 0.5}, "spread_in_decades": 2.1}, {"celsius": 200, "log10_per_second": {"r²SCAN+rVV10": 4.4, "HSE06-D3(BJ)": 4.1, "rev-vdW-DF2": 4.7, "RPBE": null, "ωB97M-V on a cluster": 3.0}, "spread_in_decades": 1.7}, {"celsius": 300, "log10_per_second": {"r²SCAN+rVV10": 5.9, "HSE06-D3(BJ)": 5.6, "rev-vdW-DF2": 6.1, "RPBE": null, "ωB97M-V on a cluster": 4.7}, "spread_in_decades": 1.4}, {"celsius": 400, "log10_per_second": {"r²SCAN+rVV10": 6.9, "HSE06-D3(BJ)": 6.6, "rev-vdW-DF2": 7.1, "RPBE": null, "ωB97M-V on a cluster": 5.9}, "spread_in_decades": 1.2}]}]}, "notes": ["HSE06-D3(BJ)'s exact exchange is on VASP's coarser grid (PRECFOCK = Fast). "], "states": {"about": "All of these are r²SCAN+rVV10's, unless a key names another method. An atom's number is its place in the cell, and a bonded neighbour is any atom within about 1.3 times the sum of the covalent radii, which at a saddle can be a mere contact. Energies count from the surface before the step, with any arriving gas far away. An imaginary wavenumber is from DFT's curvature along a direction that the optimiser's model gave, so its size is roughly a lower limit. Stiff vibrations are the harmonic ones above 1300 cm⁻¹, of the atoms around the reacting bonds alone. A slab's gap and edges are those of the whole thin slab at its k-points, surface states and underside included, so they aren't the material's own. Where a molecule has no bound empty level, its LUMO is a state of its box. The dipole is the whole cell's, and is positive where its positive end is on top. Bader's charges are from VASP's smooth valence density, in basins that critic2 found, and in tests lay up to 0.23 e from those of our DFT code (about 6% of Si's, and 10% of H's). Bader's charges are left out where their basins were doubtful, and on a slab with covalent bonds between like atoms, where their signs can mislead. Hirshfeld's are on another scale, and are usually several times smaller. ", "in_order": [{"state": "the surface before the step", "is": "a minimum", "lengths_Å": {"H108–N133": 4.74, "O104–H108": 0.97, "Zr112–N133": 2.13}, "bonded_neighbours_Å": {"O104": "H108 0.97, Si81 1.63", "H108": "O104 0.97", "Zr112": "O98 2.00, N124 2.02, N133 2.13, C116 2.51, C117 2.51, C113 2.53, C115 2.54, C114 2.55, C123 2.77", "N133": "C134 1.46, C132 1.46, Zr112 2.13"}, "bader_charges_e": {"O104": -1.49, "H108": 0.69, "Zr112": 2.34, "N133": -1.28}, "hirshfeld_charges_e": {"O104": -0.28, "H108": 0.15, "N133": -0.23}, "gap_eV": {"r²SCAN+rVV10": 4.05, "HSE06-D3(BJ)": 4.97}, "band_edges_from_the_vacuum_eV": {"r²SCAN+rVV10": {"highest_filled": -5.35, "lowest_empty": -1.3}, "HSE06-D3(BJ)": {"highest_filled": -5.95, "lowest_empty": -0.98}}, "dipole_e_Å": 0.49}, {"state": "the arriving gas", "is": "a molecule of H₂O₂", "lengths_Å": {"O141–H143": 0.97}, "stiff_vibrations_per_cm": [1327, 1430, 3727, 3729], "bonded_neighbours_Å": {"O141": "H143 0.97, O142 1.45", "H143": "O141 0.97"}, "bader_charges_e": {"O141": -0.61, "H143": 0.61}, "hirshfeld_charges_e": {"O141": -0.16, "H143": 0.16}, "homo_lumo_gap_eV": {"r²SCAN+rVV10": 5.93, "HSE06-D3(BJ)": 7.35}}, {"state": "the path's start", "is": "a minimum", "energy_eV": -0.54, "lengths_Å": {"Zr112–O141": 2.42, "H143–O104": 1.63, "H108–N133": 1.61, "O141–H143": 1.0, "O104–H108": 1.03, "Zr112–N133": 2.15}, "bonded_neighbours_Å": {"O104": "H108 1.03, Si81 1.62", "H108": "O104 1.03", "Zr112": "O98 2.00, O141 2.42, N133 2.15, N124 2.15, C117 2.53, C116 2.54, C113 2.56, C115 2.57, C114 2.59", "N133": "C134 1.46, C132 1.47, Zr112 2.15", "O141": "H143 1.00, O142 1.46, Zr112 2.42", "H143": "O141 1.00"}, "hirshfeld_charges_e": {"O104": -0.27, "H108": 0.09, "N133": -0.23, "O141": -0.12, "H143": 0.11}, "gap_eV": {"r²SCAN+rVV10": 3.34, "HSE06-D3(BJ)": 4.34}, "dipole_e_Å": 0.44}, {"state": "the saddle", "is": "a saddle", "energy_eV": -0.53, "lengths_Å": {"Zr112–O141": 2.4, "H143–O104": 1.58, "H108–N133": 1.43, "O141–H143": 1.01, "O104–H108": 1.11, "Zr112–N133": 2.19}, "angles_deg": {"H143–O141–Zr112": 105, "N133–Zr112–O141": 80, "O141–H143–O104": 157, "H108–O104–H143": 82, "O104–H108–N133": 174, "Zr112–N133–H108": 98}, "imaginary_wavenumber_per_cm": 250, "bonded_neighbours_Å": {"O104": "H108 1.11, Si81 1.61", "H108": "O104 1.11", "Zr112": "O98 1.99, O141 2.40, N124 2.14, N133 2.19, C117 2.52, C116 2.54, C113 2.55, C115 2.57, C114 2.58", "N133": "C132 1.47, C134 1.47, Zr112 2.19", "O141": "H143 1.01, O142 1.45, Zr112 2.40", "H143": "O141 1.01"}, "hirshfeld_charges_e": {"O104": -0.29, "H108": 0.08, "N133": -0.21, "O141": -0.12, "H143": 0.1}, "gap_eV": {"r²SCAN+rVV10": 3.23, "HSE06-D3(BJ)": 4.23}, "dipole_e_Å": 0.5}, {"state": "the path's end", "is": "a minimum", "energy_eV": -1.42, "lengths_Å": {"Zr112–O141": 2.08, "H143–O104": 0.99, "H108–N133": 1.02, "O141–H143": 1.65, "O104–H108": 4.21, "Zr112–N133": 2.47}, "bonded_neighbours_Å": {"O104": "H143 0.99, Si81 1.60", "H108": "N133 1.02", "Zr112": "O98 2.02, O141 2.08, N124 2.10, N133 2.47, C113 2.55, C114 2.55, C117 2.56, C115 2.56, C116 2.58", "N133": "H108 1.02, C134 1.47, C132 1.48, Zr112 2.47", "O141": "O142 1.45, Zr112 2.08", "H143": "O104 0.99"}, "hirshfeld_charges_e": {"O104": -0.31, "H108": 0.09, "N133": -0.13, "O141": -0.22, "H143": 0.1}, "gap_eV": {"r²SCAN+rVV10": 3.27, "HSE06-D3(BJ)": 4.28}, "dipole_e_Å": 0.79}, {"state": "the surface after the step", "is": "a minimum", "lengths_Å": {"Zr112–O141": 1.98, "H143–O104": 0.98, "O141–H143": 1.77}, "stiff_vibrations_per_cm": [1486, 3424, 3458], "bonded_neighbours_Å": {"O104": "H143 0.98, Si81 1.60", "Zr112": "O141 1.98, O98 1.99, N124 2.08, C113 2.49, C114 2.51, C117 2.52, C115 2.52, C116 2.53", "O141": "O142 1.43, Zr112 1.98", "H143": "O104 0.98"}, "hirshfeld_charges_e": {"O104": -0.3, "O141": -0.23, "H143": 0.11}, "gap_eV": {"r²SCAN+rVV10": 3.96, "HSE06-D3(BJ)": 5.04}, "band_edges_from_the_vacuum_eV": {"r²SCAN+rVV10": {"highest_filled": -5.66, "lowest_empty": -1.7}, "HSE06-D3(BJ)": {"highest_filled": -6.28, "lowest_empty": -1.23}}, "dipole_e_Å": 0.31}, {"state": "the leaving gas", "is": "a molecule of C₂H₇N", "lengths_Å": {"H108–N133": 1.01}, "bonded_neighbours_Å": {"H108": "N133 1.01", "N133": "H108 1.01, C134 1.45, C132 1.45"}, "bader_charges_e": {"H108": 0.4, "N133": -1.14}, "hirshfeld_charges_e": {"H108": 0.1, "N133": -0.17}, "homo_lumo_gap_eV": {"r²SCAN+rVV10": 5.13, "HSE06-D3(BJ)": 5.61}}]}, "structures": {"about": "Positions in Å of the reacting groups and the atoms that hold them, with the vacuum along +z. The slab is periodic in its plane, so two bonded atoms may be printed a cell apart. The minima and saddles are r²SCAN+rVV10's.", "the path's start": "Si81 5.08 12.37 12.76; O104 4.92 11.57 14.15; H108 4.41 11.96 14.96; Zr112 1.82 11.33 15.96; C132 3.76 13.86 15.92; N133 3.62 12.45 16.27; C134 4.62 12.10 17.28; H135 4.76 14.06 15.50; H136 3.65 14.52 16.79; H137 3.03 14.16 15.17; H138 5.63 12.35 16.93; H139 4.46 12.66 18.22; H140 4.61 11.03 17.50; O141 3.34 9.71 15.01; O142 4.25 9.04 15.93; H143 3.98 10.26 14.47; H144 4.69 8.44 15.28", "the saddle": "Si81 5.08 12.36 12.78; O104 4.91 11.58 14.18; H108 4.36 11.99 15.05; Zr112 1.82 11.29 15.94; C132 3.81 13.85 16.03; N133 3.68 12.40 16.24; C134 4.67 11.97 17.24; H135 4.80 14.08 15.61; H136 3.72 14.41 16.97; H137 3.06 14.22 15.33; H138 5.68 12.30 16.95; H139 4.45 12.40 18.23; H140 4.69 10.88 17.32; O141 3.38 9.72 15.00; O142 4.22 8.96 15.91; H143 4.05 10.30 14.51; H144 4.67 8.39 15.24", "the path's end": "Si81 5.08 12.31 12.82; O104 5.00 11.66 14.28; H108 3.14 9.86 17.60; Zr112 1.31 10.77 15.80; C132 4.08 11.62 17.60; N133 2.84 10.83 17.74; C134 2.31 10.94 19.11; H135 4.84 11.28 18.32; H136 3.88 12.67 17.80; H137 4.48 11.52 16.59; H138 3.09 10.72 19.85; H139 1.96 11.96 19.28; H140 1.48 10.26 19.25; O141 3.13 10.02 15.15; O142 3.85 9.05 15.96; H143 4.28 11.01 14.51; H144 4.34 8.58 15.24"}, "notes_on_the_results": {"doubts": ["Another proposed path, which might be lower, came to nothing in DFT. It reacted in another way first.", "One of the potential's lowest adsorbed complexes reacted as DFT relaxed it, by this step or another, so there may be a way with no barrier, or a deeper well before the saddle."]}, "run_times": ["search for the lowest product with the learned potential PET-MAD and D3(BJ), 2 runs (144 to 150 atoms): 627 to 1,082 s each on 16 vCPUs (AMD EPYC).", "first guesses at the step's saddles with the learned potential PET-MAD and D3(BJ), 2 runs (144 to 150 atoms): 723 to 1,052 s each on 16 vCPUs (AMD EPYC).", "relaxations with a learned potential, and not DFT, 3 runs (134 to 144 atoms): 38 to 43 s each on one shared H100.", "checks of the proposed structures with the learned potential PET-MAD and D3(BJ), 3 runs (144 to 150 atoms): 91 to 469 s each on 8 vCPUs (AMD EPYC, Intel Xeon).", "search for the step's paths with the learned potential PET-MAD and D3(BJ) (144 atoms): 10,052 s on 16 vCPUs (AMD EPYC).", "searches for saddles and their ends with a learned potential, and not DFT, 3 runs (144 atoms): 23 to 441 s each on one shared H100.", "single points of a molecule or a capped cluster in HSE06-D3(BJ), ωB97M-V, r²SCAN+rVV10, in a triple-zeta basis, in PySCF, 5 runs (28 to 38 atoms): 206 to 585 s each on 16 vCPUs (AMD EPYC, Intel Xeon).", "single points of a molecule or a capped cluster in HSE06-D3(BJ), ωB97M-V, r²SCAN+rVV10, in a triple-zeta basis, in PySCF, 2 runs (4 to 10 atoms): 15 to 40 s each on 8 vCPUs (AMD EPYC)."]}